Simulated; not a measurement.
{"formula": "Ca4IrPd", "space_group": "C2/c", "property": "Mössbauer parameters", "of": {"nucleus": "193Ir"}, "method": {"name": "r²SCAN", "program": "dft", "known_error": "These runs use's own PAW data, which differ from the ground state's."}, "notes": ["Spin–orbit coupling is left out, which can move the gradients at and beside Ir. In our tests it moved some heavy elements' by next to nothing, and Bi's in Bi₂Se₃ by over half."], "values": {"sites": {"Ir": {"isomer_shift_mm_per_s": 1.74, "quadrupole_splitting_mm_per_s": -4.99, "Vzz_1e21_V_per_m2": -32.1, "asymmetry": 0.23, "Vzz_axis": "along c (towards a neighbouring Ir)"}}}, "structure": {"cell": {"a": 9.165, "b": 13.411, "c": 6.336, "beta": 122.87}, "sites": [["Ca", "8f", 0.1227, 0.173, 0.0914], ["Ca", "8f", 0.2031, 0.44, 0.2705], ["Ir", "4e", 0, 0.0019, 0.25], ["Pd", "4e", 0, 0.638, 0.25]], "relaxed_in": "r²SCAN", "starting_structure": "a calculated one from the Alexandria database"}, "ground_state": {"method": "r²SCAN", "program": "dft", "energy_above_hull_meV_per_atom": 5, "magnetic_order": "none"}, "notes_on_the_results": {"notes": ["The parameters are for atoms at rest. Velocities are for the γ ray of 73 keV. The splitting has the sign of eQVzz, for the ground level's tabulated quadrupole moment Q of +751 mb (Stone, IAEA, INDC(NDS)-0833, 2021).", "By Löwdin's projections in the DFT code, Ir's d orbitals hold 8.35 electrons, and dxy + dx²−y² − (dxz + dyz)/2 − dz² is +0.13, with z along the axis of Vzz. These counts move charge from anions to cations, so they compare only between sites with like neighbours, and to about 0.03 electron. A positive imbalance makes Vzz more positive, but uneven p orbitals, which aren't counted, often outweigh it.", "The isomer shift is against Ir metal, from the density at the nucleus by a straight line that is fitted to the measured shifts of 7 sites. So few sites make the known error itself unsure, and five of them are complex ions, which we calculated in salts of our own choice."]}, "run_times": {"this_property": ["r²SCAN single point with electric field gradients (12 atoms, 588 k-points): 4.6 min on 4 vCPUs (Intel Xeon).", "r²SCAN single point with electric field gradients on a coarser k-mesh as a check (12 atoms, 288 k-points): 2.0 min on 4 vCPUs (Intel Xeon).", "r²SCAN single point (12 atoms, 288 k-points): 19 s on 16 vCPUs (AMD EPYC).", "Together these used 32 vCPU-minutes."]}}